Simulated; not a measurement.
{"formula": "InAs", "space_group": "F-43m", "property": "the gap in a hybrid made for molecules, with unscreened exchange at long range", "method": {"name": "a long-range corrected hybrid, starting from the crystal as relaxed in r²SCAN+rVV10", "program": "dft", "settings": {"hybrid": "LC-wPBE"}, "run_in": "LC-ωPBE", "as_run": ["The DFT code calculated the crystal as relaxed in r²SCAN+rVV10, with no atom moved, in LC-ωPBE, which has no exact exchange at short range and 100% at long range, on PBE."], "in_general": "CAM-B3LYP (Yanai et al., 2004) and LC-ωPBE (Vydrov and Scuseria, 2006) lack a crystal's screening. Spin–orbit coupling and zero-point motion are left out. Allowing for those, in our tests CAM-B3LYP's gaps were 1 to 3 eV too wide in semiconductors and main-group oxides, and LC-ωPBE's 4 to 5, reaching 5 and 7 with partly filled d shells. CAM-B3LYP was within about 1 eV in alkali halides and alkaline-earth fluorides. The DFT code gives the levels and the moments. Our own scripts find the band edges, taking levels between the k-mesh's points from a like hybrid of shorter range."}, "notes": ["The DFT code calculated the crystal as relaxed in r²SCAN+rVV10, with no atom moved, in LC-ωPBE, which has no exact exchange at short range and 100% at long range, on PBE."], "values": {"band_gap_by_LC-ωPBE_in_eV": 4.49}, "structure": {"cell": {"a": 6.083}, "sites": [["In", "4a", 0, 0, 0], ["As", "4c", 0.25, 0.25, 0.25]], "relaxed_in": "r²SCAN+rVV10", "starting_structure": "a measured one from the Crystallography Open Database"}, "notes_on_the_results": {"notes": ["Band gap (LC-ωPBE): 4.49 eV, direct, at Γ. r²SCAN+rVV10's own gap is 0.13 eV, and direct."]}, "run_times": {"this_calculation": ["LC-ωPBE single point (2 atoms, 7×7×7 k-mesh): 24 s on 16 vCPUs (Intel Xeon).", "The DFT code, double-range-separated hybrid single point with band energies (2 atoms, 7×7×7 k-mesh, bands at 1 k-point): 10 s on 16 vCPUs (Intel Xeon).", "Together these used 9.1 vCPU-minutes."]}}